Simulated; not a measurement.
{"formula": "Fe3C", "space_group": "Pnma", "property": "relaxed structure and ground state", "method": {"name": "PBE+D3", "program": "dft", "in_general": "The crystal is relaxed with density functional theory in a plane-wave PAW code, using PBE+D3, with spin. That is PBE, a GGA functional, with the D3(BJ) correction for dispersion forces. DFT starts from a learned potential's guess (PET-MAD or PET-OMat) where that lies near the starting structure, and from the starting structure too where the guess goes far. A few collinear magnetic orders are tried wherever a moment survives, and the relaxation keeps the starting symmetry unless such an order lowers it. All this is at 0 K, for perfectly ordered crystals, without zero-point energy, spin–orbit coupling or a Hubbard U."}, "values": {"volume_Å3_per_atom": 9.19, "density_g_per_cm3": 8.11, "formation_energy_eV_per_atom": 0.019, "band_gap_eV": 0.0, "magnetic_order": "ferromagnetic", "net_spin_moment_μB_per_formula_unit": 5.28, "largest_atomic_spin_moment_μB": 1.81}, "structure": {"cell": {"a": 4.977, "b": 6.684, "c": 4.421}, "sites": [["Fe", "4c", 0.0358, 0.25, 0.1616], ["Fe", "8d", 0.1781, 0.0677, 0.6677], ["C", "4c", 0.3787, 0.25, 0.9353]], "relaxed_in": "PBE+D3", "starting_structure": "a measured one from the Crystallography Open Database", "before_relaxation": {"space_group": "Pnma", "cell": {"a": 5.092, "b": 6.741, "c": 4.527}, "sites": [["Fe", "4c", 0.0388, 0.25, 0.1578], ["Fe", "8d", 0.1834, 0.0689, 0.6656], ["C", "4c", 0.3764, 0.25, 0.9426]]}}, "measured": ["Measured at an unlisted temperature: a = 5.092 Å, b = 6.741 Å and c = 4.527 Å (Fruchart et al., Journal of Solid State Chemistry, 1984; COD 1008725). The relaxed volume is 5.3% smaller. In the measured cell, the relaxed fractional coordinates put every atom within 0.04 Å of its measured place."], "notes_on_the_results": {"notes": ["Relaxed Fe₃C: space group Pnma, 16 atoms in the primitive cell, 9.19 Å³ per atom, 8.11 g/cm³", "Neighbours: Fe1 has 2 C at 1.95 and 1.98 Å (144° apart) and 12 Fe at 2.49 to 2.64 Å. Fe2 has 3 C (1 at 1.97, 1 at 1.98 and 1 at 2.38 Å, the nearest two 98° apart) and 11 Fe at 2.44 to 2.64 Å. C has 8 Fe (6 at 1.95 to 1.98 and 2 at 2.38 Å).", "Formation energy: 0.019 eV per atom, from ferromagnetic bcc Fe (space group Im-3m) and graphite (space group P6_3/mmc).", "Magnetism: ferromagnetic, with a net moment of 5.28 μB per formula unit (μ₀M = 1.673 T). The moments within atomic spheres, whose radii are about 0.4 of each atom's shortest bond and so grow with it, are Fe1 1.81, Fe2 1.68, C −0.12 μB.", "This is the lowest state found from 16 collinear starts. On the structure relaxed from parallel spins, rougher runs with fewer k-points give the states these energies in meV per Fe, by the share of pairs that are opposed: parallel, 0; all of Fe2–Fe2 at 2.49 Å and all of Fe1–Fe2 at 2.49 Å (1.1 to 1.5 μB on Fe), +71; all of Fe2–Fe2 at 2.49 Å and none of Fe1–Fe2 at 2.49 Å (1.3 μB on Fe), +76. With each relaxed and with the full k-points, the best other state lies 55 meV per Fe higher. The list leaves out further states, from +77 up.", "Band gap (PBE+D3): none, so it is a metal. The density of states at the Fermi level, averaged over about 0.1 eV, is 0.84 per eV per atom. Its spin polarisation is 21%, in favour of the minority spin."]}, "run_times": {"this_calculation": ["PBE+D3 single point, 12 runs (16 atoms): from 13 s (240 k-points, light settings) to 2.6 min (240 k-points, spin-polarised, light settings) on 4 vCPUs, summing to 17 min.", "PBE+D3 single point, 7 runs (spin-polarised): from 10 s (16 atoms, 200 k-points, light settings) to 4.3 min (32 atoms, 120 k-points, light settings) on 16 vCPUs, summing to 9.6 min.", "PBE+D3 relaxation, 2 runs (16 atoms, 240 k-points, spin-polarised): 1.8 min (7 steps) and 3.1 min (6 steps) on 16 vCPUs (Intel Xeon).", "PBE+D3 single point with band energies (16 atoms, 560 k-points, bands at 270 k-points, spin-polarised): 43 s on 16 vCPUs (AMD EPYC).", "s-dftd3, D3 dispersion energies at several volumes (16 atoms): 1 s on 4 vCPUs (AMD EPYC).", "Together these used 5.2 vCPU-hours."]}}